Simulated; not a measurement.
{"formula": "AgAl3", "space_group": "R-3m", "property": "electric field gradients and quadrupole couplings", "method": {"name": "r²SCAN", "program": "dft", "known_error": "In our tests on 74 crystals, 83 quadrupole couplings of various elements lay typically 10% from the measured ones, and within 25% four times in five, though small ones can be far off."}, "notes": ["The gradients are for atoms at rest. Vzz is the tensor's principal value of largest size. A coupling is the size of eQVzz/h, for the isotope's tabulated quadrupole moment Q (Stone, IAEA, INDC(NDS)-0833, 2021). A site's number counts its element's sites in the structure's order."], "caution": "Some of these results are doubtful; see the notes after them.", "values": {"sites": {"Ag": {"Vzz_1e21_V_per_m2": 0.75, "asymmetry": 0.0}, "Al1": {"Vzz_1e21_V_per_m2": -0.59, "asymmetry": 0.0, "Vzz_axis": "along c", "isotope": "27Al", "quadrupole_coupling_size_MHz": 2.11, "highest_NQR_line_MHz": 0.632}, "Al2": {"Vzz_1e21_V_per_m2": -0.37, "asymmetry": 0.0, "Vzz_axis": "along c", "isotope": "27Al", "quadrupole_coupling_size_MHz": 1.31, "highest_NQR_line_MHz": 0.394}}}, "structure": {"cell": {"a": 2.884, "c": 27.134}, "sites": [["Ag", "3a", 0, 0, 0], ["Al", "3b", 0, 0, 0.5], ["Al", "6c", 0, 0, 0.2498]], "relaxed_in": "r²SCAN", "starting_structure": "a calculated one from the Alexandria database"}, "ground_state": {"method": "r²SCAN", "program": "dft", "energy_above_hull_meV_per_atom": 16, "magnetic_order": "none"}, "notes_on_the_results": {"notes": ["By Löwdin's projections, Al1's p orbital along the axis of Vzz holds 0.69 electrons, and the two across it 0.68 each on average; Al2's p orbital along the axis of Vzz holds 0.82 electrons, and the two across it 0.71 each on average. These counts move charge from anions to cations, so they compare only between sites with like neighbours, and to about 0.03 electron. In our tests an imbalance of under 0.2 electron followed the gradient poorly.", "At Ag, a coarser mesh of k-points may change the gradient by up to a quarter, or by 0.04 × 10²¹ V/m² where it is small.", "The remaining notes are on the crystal's structure and ground state.", "Another structure of this formula, one from Alexandria in space group Pmmn, lies 10 meV per atom below the crystal."]}, "run_times": {"this_property": ["r²SCAN single point with electric field gradients (4 atoms, 16,000 k-points): 6 s on 16 vCPUs (AMD EPYC).", "r²SCAN single point with electric field gradients (4 atoms, 6,272 k-points): 20 s on 4 vCPUs (Intel Xeon).", "r²SCAN single point (4 atoms, 3,456 k-points): 7 s on 4 vCPUs (AMD EPYC).", "Together these used 3.4 vCPU-minutes."]}}